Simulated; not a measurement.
{"material": "amorphous Al₀.₈Be₀.₂O₁.₄ on 4H-SiC", "family": "amorphous insulators on GaN and silicon carbide", "design": {"channel": "4H-SiC", "host": "Al", "guest": "Be", "share": 0.2, "nitrogen": 0}, "what": "one periodic stack of amorphous Al₀.₈Be₀.₂O₁.₄ and 4H-SiC(0001), with two interfaces", "formula": "Al40Be10C120H24O82Si120", "method": "Quenched from the melt with the learned potential PET-MAD, and partly relaxed in r²SCAN with the channel's inner planes held. The barriers use this stack's line-up, HSE06 edges for the channel, and dielectric-dependent PBE0 edges for the vibrating glass. The channel is two mirrored halves, whose backs are capped with hydrogen and face each other across a gap.", "check_against_measurements": {"summary": "Barriers for holes were compared with 18 photoemission values from three groups, mostly of simple oxides on GaN. A change of insulator within one group's values was 0.63 eV off, against 1.03 eV for predicting no change, but among the metal oxides alone it was hardly better than predicting no change. Barriers for electrons failed the same check (1.6 eV off, no better than no change), and oxynitrides, the interface's own dipole and the other properties are unchecked.", "properties": {"barrier for holes": {"bar": "missed, with an error in a change of 0.63 eV, where 0.5 was allowed and predicting no change gives 1.03", "least_change_taken_as_resolved": "0.65 eV"}}, "failed": {"barrier for electrons": "an error in a change of 1.63 eV, against a bar of 0.50 and 1.60 for predicting no change"}}, "known_limit": "Against 12 measured cases on GaN and SiC, ten of this method's conduction edges were within about 0.8 eV, as often high as low. MgO's was about 3 eV too low, and that of an oxide of Al and Ti 1.5 eV too high. So a change in the barrier for electrons between insulators was no better than predicting none.", "caveats": ["By our own rule, a cell is partly crystallised if its cations' strongest Bragg peak is over half a perfect crystal's. Glassy ones have 0.15 to 0.4 of it, and some lie between.", "The hybrid's gaps of these glasses can miss those of real films by about 2 eV either way. Silica's is 9.9 eV against a measured 8.9 (Afanas'ev and Stesmans, 2000), and MgO's barriers on GaN are 2.3 eV for holes and 0.1 for electrons, against a measured 1.2 and 2.8 (Supardan and colleagues, 2019)."], "against_photoemission": "This very pair wasn't compared. In the check's Al₂O₃ on 4H-SiC, the insulator's conduction edge over the channel's valence edge is 0.82 eV below one group's measured value, and the barrier for holes is 0.71 eV above one group's measured value. This design may miss by another amount.", "quench_ps": 13.8, "partly_crystallised": false, "strongest_bragg_peak_of_the_cations": 0.235, "barriers_ev": {"electrons": 1.277, "holes": 2.918}, "r2scan_gap_at_one_k_point_ev": 3.115, "largest_force_left_ev_angstrom": 0.044, "structure_from_learned_potential": {"lattice_angstrom": [[9.228, 5.328, 0.0], [-9.228, 5.328, 0.0], [0.0, 0.0, 44.673]], "sites_fractional": [["Si", 0.9957, 0.5024, 0.6127], ["Si", 0.169, 0.8413, 0.613], ["Si", 0.0038, 0.0044, 0.6118], ["Si", 0.1666, 0.341, 0.6148], ["Si", 0.3349, 0.6728, 0.6152], ["Si", 0.3364, 0.1734, 0.6128], ["Si", 0.512, 0.5099, 0.6162], ["Si", 0.6684, 0.8382, 0.6135], ["Si", 0.501, 0.0059, 0.6143], ["Si", 0.6696, 0.3362, 0.6132], ["Si", 0.8366, 0.6765, 0.6121], ["Si", 0.8379, 0.1693, 0.6121], ["C", 0.1673, 0.6707, 0.6007], ["C", 0.3361, 0.006, 0.5989], ["C", 0.1694, 0.174, 0.6], ["C", 0.3389, 0.5056, 0.6022], ["C", 0.5008, 0.8383, 0.6004], ["C", 0.5038, 0.3394, 0.6003], ["C", 0.6683, 0.6733, 0.5988], ["C", 0.8358, 0.0026, 0.5988], ["C", 0.6699, 0.1692, 0.5998], ["C", 0.8321, 0.5048, 0.599], ["C", 0.0044, 0.8395, 0.5983], ["C", 0.0011, 0.3375, 0.5986], ["Si", 0.167, 0.6673, 0.5576], ["Si", 0.3339, 0.0009, 0.557], ["Si", 0.1672, 0.1681, 0.5572], ["Si", 0.3348, 0.501, 0.5583], ["Si", 0.4998, 0.8339, 0.5576], ["Si", 0.5007, 0.3348, 0.5575], ["Si", 0.6662, 0.6674, 0.557], ["Si", 0.8334, 1.0, 0.5567], ["Si", 0.667, 0.1668, 0.5571], ["Si", 0.8327, 0.5004, 0.5569], ["Si", 0.0008, 0.8343, 0.5565], ["Si", 0.0002, 0.3338, 0.5568], ["C", 0.1667, 0.5, 0.5431], ["C", 0.3333, 0.8333, 0.5431], ["C", 0.1667, 1.0, 0.5431], ["C", 0.3333, 0.3333, 0.5431], ["C", 0.5, 0.6667, 0.5431], ["C", 0.5, 0.1667, 0.5431], ["C", 0.6667, 0.5, 0.5431], ["C", 0.8333, 0.8333, 0.5431], ["C", 0.6667, 1.0, 0.5431], ["C", 0.8333, 0.3333, 0.5431], ["C", 0.0, 0.6667, 0.5431], ["C", 0.0, 0.1667, 0.5431], ["Si", 0.1667, 0.5, 0.5007], ["Si", 0.3333, 0.8333, 0.5007], ["Si", 0.1667, 1.0, 0.5007], ["Si", 0.3333, 0.3333, 0.5007], ["Si", 0.5, 0.6667, 0.5007], ["Si", 0.5, 0.1667, 0.5007], ["Si", 0.6667, 0.5, 0.5007], ["Si", 0.8333, 0.8333, 0.5007], ["Si", 0.6667, 1.0, 0.5007], ["Si", 0.8333, 0.3333, 0.5007], ["Si", 0.0, 0.6667, 0.5007], ["Si", 0.0, 0.1667, 0.5007], ["C", 0.1667, 0.6667, 0.4866], ["C", 0.3333, 0.0, 0.4866], ["C", 0.1667, 0.1667, 0.4866], ["C", 0.3333, 0.5, 0.4866], ["C", 0.5, 0.8333, 0.4866], ["C", 0.5, 0.3333, 0.4866], ["C", 0.6667, 0.6667, 0.4866], ["C", 0.8333, 0.0, 0.4866], ["C", 0.6667, 0.1667, 0.4866], ["C", 0.8333, 0.5, 0.4866], ["C", 0.0, 0.8333, 0.4866], ["C", 0.0, 0.3333, 0.4866], ["Si", 0.1667, 0.6667, 0.4443], ["Si", 0.3333, 0.0, 0.4443], ["Si", 0.1667, 0.1667, 0.4443], ["Si", 0.3333, 0.5, 0.4443], ["Si", 0.5, 0.8333, 0.4443], ["Si", 0.5, 0.3333, 0.4443], ["Si", 0.6667, 0.6667, 0.4443], ["Si", 0.8333, 0.0, 0.4443], ["Si", 0.6667, 0.1667, 0.4443], ["Si", 0.8333, 0.5, 0.4443], ["Si", 0.0, 0.8333, 0.4443], ["Si", 0.0, 0.3333, 0.4443], ["C", 1.0, 0.5, 0.4304], ["C", 0.1667, 0.8333, 0.4304], ["C", 0.0, 0.0, 0.4304], ["C", 0.1667, 0.3333, 0.4304], ["C", 0.3333, 0.6667, 0.4304], ["C", 0.3333, 0.1667, 0.4304], ["C", 0.5, 0.5, 0.4304], ["C", 0.6667, 0.8333, 0.4304], ["C", 0.5, 1.0, 0.4304], ["C", 0.6667, 0.3333, 0.4304], ["C", 0.8333, 0.6667, 0.4304], ["C", 0.8333, 0.1667, 0.4304], ["Si", 1.0, 0.5, 0.388], ["Si", 0.1667, 0.8333, 0.388], ["Si", 0.0, 0.0, 0.388], ["Si", 0.1667, 0.3333, 0.388], ["Si", 0.3333, 0.6667, 0.388], ["Si", 0.3333, 0.1667, 0.388], ["Si", 0.5, 0.5, 0.388], ["Si", 0.6667, 0.8333, 0.388], ["Si", 0.5, 1.0, 0.388], ["Si", 0.6667, 0.3333, 0.388], ["Si", 0.8333, 0.6667, 0.388], ["Si", 0.8333, 0.1667, 0.388], ["C", 0.1667, 0.6667, 0.3739], ["C", 0.3333, 0.0, 0.3739], ["C", 0.1667, 0.1667, 0.3739], ["C", 0.3333, 0.5, 0.3739], ["C", 0.5, 0.8333, 0.3739], ["C", 0.5, 0.3333, 0.3739], ["C", 0.6667, 0.6667, 0.3739], ["C", 0.8333, 0.0, 0.3739], ["C", 0.6667, 0.1667, 0.3739], ["C", 0.8333, 0.5, 0.3739], ["C", 0.0, 0.8333, 0.3739], ["C", 0.0, 0.3333, 0.3739], ["H", 0.1667, 0.6667, 0.3499], ["H", 0.3333, 0.0, 0.3499], ["H", 0.1667, 0.1667, 0.3499], ["H", 0.3333, 0.5, 0.3499], ["H", 0.5, 0.8333, 0.3499], ["H", 0.5, 0.3333, 0.3499], ["H", 0.6667, 0.6667, 0.3499], ["H", 0.8333, 0.0, 0.3499], ["H", 0.6667, 0.1667, 0.3499], ["H", 0.8333, 0.5, 0.3499], ["H", 0.0, 0.8333, 0.3499], ["H", 0.0, 0.3333, 0.3499], ["Si", 0.005, 0.5007, 0.998], ["Si", 0.166, 0.829, 0.9988], ["Si", 0.0017, 0.0005, 0.0028], ["Si", 0.1663, 0.3276, 0.9979], ["Si", 0.3402, 0.6731, 0.9978], ["Si", 0.3294, 0.1617, 0.9992], ["Si", 0.4994, 0.4987, 0.9993], ["Si", 0.6675, 0.836, 0.0013], ["Si", 0.5011, 0.0, 0.0018], ["Si", 0.6656, 0.335, 0.0003], ["Si", 0.8328, 0.6686, 0.0015], ["Si", 0.8331, 0.1721, 0.9991], ["C", 0.1696, 0.6655, 0.0131], ["C", 0.332, 0.9968, 0.0136], ["C", 0.167, 0.1664, 0.015], ["C", 0.3322, 0.4997, 0.0116], ["C", 0.5026, 0.8346, 0.0149], ["C", 0.4979, 0.3313, 0.0137], ["C", 0.6658, 0.6677, 0.0146], ["C", 0.834, 0.0035, 0.0139], ["C", 0.6671, 0.1698, 0.0144], ["C", 0.8356, 0.5013, 0.013], ["C", 0.0006, 0.8323, 0.0145], ["C", 0.0022, 0.3337, 0.0128], ["Si", 0.1674, 0.6663, 0.0557], ["Si", 0.3327, 0.9993, 0.0561], ["Si", 0.1671, 0.1673, 0.0567], ["Si", 0.3326, 0.4998, 0.0553], ["Si", 0.5001, 0.833, 0.0568], ["Si", 0.4993, 0.3326, 0.0561], ["Si", 0.6661, 0.6667, 0.0567], ["Si", 0.8334, 0.0011, 0.0565], ["Si", 0.6669, 0.1676, 0.0565], ["Si", 0.834, 0.5002, 0.0561], ["Si", 0.0004, 0.8329, 0.0567], ["Si", 0.0008, 0.3336, 0.0557], ["C", 0.1667, 0.5, 0.0703], ["C", 0.3333, 0.8333, 0.0703], ["C", 0.1667, 1.0, 0.0703], ["C", 0.3333, 0.3333, 0.0703], ["C", 0.5, 0.6667, 0.0703], ["C", 0.5, 0.1667, 0.0703], ["C", 0.6667, 0.5, 0.0703], ["C", 0.8333, 0.8333, 0.0703], ["C", 0.6667, 1.0, 0.0703], ["C", 0.8333, 0.3333, 0.0703], ["C", 0.0, 0.6667, 0.0703], ["C", 0.0, 0.1667, 0.0703], ["Si", 0.1667, 0.5, 0.1127], ["Si", 0.3333, 0.8333, 0.1127], ["Si", 0.1667, 1.0, 0.1127], ["Si", 0.3333, 0.3333, 0.1127], ["Si", 0.5, 0.6667, 0.1127], ["Si", 0.5, 0.1667, 0.1127], ["Si", 0.6667, 0.5, 0.1127], ["Si", 0.8333, 0.8333, 0.1127], ["Si", 0.6667, 1.0, 0.1127], ["Si", 0.8333, 0.3333, 0.1127], ["Si", 0.0, 0.6667, 0.1127], ["Si", 0.0, 0.1667, 0.1127], ["C", 0.1667, 0.6667, 0.1268], ["C", 0.3333, 0.0, 0.1268], ["C", 0.1667, 0.1667, 0.1268], ["C", 0.3333, 0.5, 0.1268], ["C", 0.5, 0.8333, 0.1268], ["C", 0.5, 0.3333, 0.1268], ["C", 0.6667, 0.6667, 0.1268], ["C", 0.8333, 0.0, 0.1268], ["C", 0.6667, 0.1667, 0.1268], ["C", 0.8333, 0.5, 0.1268], ["C", 0.0, 0.8333, 0.1268], ["C", 0.0, 0.3333, 0.1268], ["Si", 0.1667, 0.6667, 0.1691], ["Si", 0.3333, 0.0, 0.1691], ["Si", 0.1667, 0.1667, 0.1691], ["Si", 0.3333, 0.5, 0.1691], ["Si", 0.5, 0.8333, 0.1691], ["Si", 0.5, 0.3333, 0.1691], ["Si", 0.6667, 0.6667, 0.1691], ["Si", 0.8333, 0.0, 0.1691], ["Si", 0.6667, 0.1667, 0.1691], ["Si", 0.8333, 0.5, 0.1691], ["Si", 0.0, 0.8333, 0.1691], ["Si", 0.0, 0.3333, 0.1691], ["C", 1.0, 0.5, 0.1831], ["C", 0.1667, 0.8333, 0.1831], ["C", 0.0, 0.0, 0.1831], ["C", 0.1667, 0.3333, 0.1831], ["C", 0.3333, 0.6667, 0.1831], ["C", 0.3333, 0.1667, 0.1831], ["C", 0.5, 0.5, 0.1831], ["C", 0.6667, 0.8333, 0.1831], ["C", 0.5, 1.0, 0.1831], ["C", 0.6667, 0.3333, 0.1831], ["C", 0.8333, 0.6667, 0.1831], ["C", 0.8333, 0.1667, 0.1831], ["Si", 1.0, 0.5, 0.2254], ["Si", 0.1667, 0.8333, 0.2254], ["Si", 0.0, 0.0, 0.2254], ["Si", 0.1667, 0.3333, 0.2254], ["Si", 0.3333, 0.6667, 0.2254], ["Si", 0.3333, 0.1667, 0.2254], ["Si", 0.5, 0.5, 0.2254], ["Si", 0.6667, 0.8333, 0.2254], ["Si", 0.5, 1.0, 0.2254], ["Si", 0.6667, 0.3333, 0.2254], ["Si", 0.8333, 0.6667, 0.2254], ["Si", 0.8333, 0.1667, 0.2254], ["C", 0.1667, 0.6667, 0.2396], ["C", 0.3333, 0.0, 0.2396], ["C", 0.1667, 0.1667, 0.2396], ["C", 0.3333, 0.5, 0.2396], ["C", 0.5, 0.8333, 0.2396], ["C", 0.5, 0.3333, 0.2396], ["C", 0.6667, 0.6667, 0.2396], ["C", 0.8333, 0.0, 0.2396], ["C", 0.6667, 0.1667, 0.2396], ["C", 0.8333, 0.5, 0.2396], ["C", 0.0, 0.8333, 0.2396], ["C", 0.0, 0.3333, 0.2396], ["H", 0.1667, 0.6667, 0.2635], ["H", 0.3333, 0.0, 0.2635], ["H", 0.1667, 0.1667, 0.2635], ["H", 0.3333, 0.5, 0.2635], ["H", 0.5, 0.8333, 0.2635], ["H", 0.5, 0.3333, 0.2635], ["H", 0.6667, 0.6667, 0.2635], ["H", 0.8333, 0.0, 0.2635], ["H", 0.6667, 0.1667, 0.2635], ["H", 0.8333, 0.5, 0.2635], ["H", 0.0, 0.8333, 0.2635], ["H", 0.0, 0.3333, 0.2635], ["O", 0.1467, 0.3485, 0.651], ["Al", 0.3004, 0.2032, 0.7571], ["Be", 0.4419, 0.8973, 0.7311], ["O", 0.4615, 0.1904, 0.7619], ["O", 0.4001, 0.6204, 0.8554], ["Be", 0.3922, 0.4543, 0.7902], ["O", 0.8955, 0.3391, 0.6983], ["Al", 0.6638, 0.5013, 0.9468], ["O", 0.7249, 0.0557, 0.8565], ["O", 0.3034, 0.8429, 0.8553], ["O", 0.9514, 0.1122, 0.8108], ["O", 0.3022, 0.1442, 0.9637], ["O", 0.135, 0.266, 0.8519], ["O", 0.9569, 0.6927, 0.86], ["O", 0.5947, 0.9985, 0.9156], ["O", 0.6172, 0.9928, 0.7361], ["Al", 0.6748, 0.7175, 0.896], ["Al", 0.1396, 0.718, 0.8734], ["O", 0.9486, 0.5639, 0.9132], ["Al", 0.4775, 0.154, 0.6722], ["O", 0.8204, 0.1871, 0.9627], ["Al", 0.2885, 0.8623, 0.7927], ["Al", 0.993, 0.3437, 0.6667], ["O", 0.857, 0.1635, 0.65], ["O", 0.1465, 0.4167, 0.8001], ["O", 0.1253, 0.1239, 0.9158], ["O", 0.4919, 0.0165, 0.6509], ["Al", 0.9398, 0.4318, 0.7598], ["O", 0.0249, 0.8945, 0.7007], ["Al", 0.0771, 0.2326, 0.7826], ["O", 0.3933, 0.0306, 0.8121], ["O", 0.6918, 0.695, 0.8575], ["O", 0.3374, 0.69, 0.6521], ["O", 0.8273, 0.7126, 0.8037], ["Al", 0.467, 0.5277, 0.7299], ["Al", 0.9659, 0.7002, 0.784], ["O", 0.8423, 0.9931, 0.7059], ["O", 0.3338, 0.4898, 0.6991], ["Al", 0.3011, 0.2951, 0.8699], ["O", 0.7179, 0.8152, 0.7616], ["O", 0.9173, 0.5174, 0.7933], ["O", 0.5779, 0.7003, 0.7089], ["Al", 0.6595, 0.1216, 0.884], ["O", 0.3192, 0.7204, 0.8041], ["O", 0.261, 0.1048, 0.8681], ["O", 0.5194, 0.0014, 0.9652], ["Al", 0.6828, 0.8678, 0.7282], ["O", 0.1545, 0.1681, 0.6943], ["O", 0.1406, 0.5734, 0.8512], ["Al", 0.0871, 0.3994, 0.8386], ["O", 0.1223, 0.5614, 0.7516], ["O", 0.8171, 0.6743, 0.9636], ["O", 0.5172, 0.5, 0.9633], ["O", 0.1264, 0.8427, 0.9022], ["Al", 0.8421, 0.9977, 0.6654], ["O", 0.66, 0.3194, 0.6502], ["Al", 0.1447, 0.3001, 0.9219], ["O", 0.7474, 0.4319, 0.8604], ["O", 0.8973, 0.3173, 0.8319], ["Al", 0.1184, 0.7089, 0.9308], ["O", 0.31, 0.8473, 0.7527], ["Al", 0.9199, 0.3917, 0.928], ["Al", 0.8285, 0.5646, 0.8866], ["Al", 0.813, 0.4211, 0.8249], ["O", 0.1509, 0.8116, 0.9629], ["O", 0.0107, 0.5009, 0.9613], ["O", 0.6868, 0.5591, 0.9094], ["Al", 0.3654, 0.0293, 0.8523], ["Be", 0.0261, 0.1064, 0.8406], ["O", 0.131, 0.7108, 0.7009], ["Al", 0.0218, 0.0398, 0.7187], ["O", 0.0028, 0.0052, 0.6492], ["O", 0.3715, 0.706, 0.9622], ["O", 0.6823, 0.857, 0.6504], ["O", 0.174, 0.8618, 0.6498], ["Al", 0.7442, 0.1557, 0.7546], ["O", 0.6273, 0.3289, 0.8148], ["Al", 0.7977, 0.1292, 0.8227], ["Be", 0.1543, 0.7115, 0.7364], ["Al", 0.2486, 0.5767, 0.7784], ["O", 0.6781, 0.1149, 0.7923], ["O", 0.9716, 0.4791, 0.6488], ["O", 0.021, 0.3387, 0.9085], ["Be", 0.28, 0.3246, 0.6998], ["O", 0.9839, 0.9596, 0.8555], ["Be", 0.1577, 0.1154, 0.9505], ["Al", 0.2849, 0.8362, 0.6789], ["O", 0.6676, 0.3431, 0.9623], ["Al", 0.8703, 0.7789, 0.8417], ["O", 0.3351, 0.1695, 0.6501], ["O", 0.8383, 0.6903, 0.6477], ["Al", 0.5216, 0.8395, 0.9402], ["O", 0.5262, 0.5645, 0.8076], ["O", 0.5482, 0.5297, 0.6526], ["O", 0.7466, 0.3266, 0.7504], ["Al", 0.6672, 0.657, 0.7813], ["O", 0.535, 0.1634, 0.8655], ["O", 0.3015, 0.4125, 0.9004], ["Al", 0.7686, 0.3845, 0.6845], ["O", 0.5918, 0.2713, 0.7018], ["O", 0.9373, 0.255, 0.7608], ["O", 0.8431, 0.8499, 0.9105], ["Al", 0.1701, 0.0207, 0.6732], ["Al", 0.5434, 0.1709, 0.7951], ["O", 0.6135, 0.5155, 0.7514], ["O", 0.741, 0.268, 0.9126], ["Al", 0.5882, 0.3407, 0.7382], ["Al", 0.3472, 0.6002, 0.894], ["O", 0.3778, 0.5426, 0.7621], ["Be", 0.3125, 0.6943, 0.8398], ["O", 0.9783, 0.6905, 0.7451], ["O", 0.1024, 0.1127, 0.7536], ["O", 0.4124, 0.8126, 0.7013], ["Al", 0.0932, 0.9827, 0.8896], ["O", 0.323, 0.0158, 0.6929], ["O", 0.79, 0.5578, 0.6941], ["O", 0.6801, 0.8463, 0.9632], ["O", 0.5213, 0.7154, 0.9114], ["O", 0.1586, 0.2928, 0.9616], ["Al", 0.9644, 0.7081, 0.7058], ["Al", 0.6577, 0.1461, 0.9432], ["Be", 0.5217, 0.5698, 0.8433], ["Be", 0.7076, 0.5921, 0.6663], ["O", 0.2327, 0.6721, 0.9062], ["O", 0.9993, 0.9913, 0.9654], ["O", 0.119, 0.8339, 0.7994], ["O", 0.2803, 0.2879, 0.7886], ["Al", 0.8421, 0.8488, 0.9485], ["Al", 0.4283, 0.669, 0.6841], ["O", 0.3861, 0.3249, 0.7262], ["Be", 0.5803, 0.3312, 0.8515], ["O", 0.4741, 0.3985, 0.8551]]}, "structure_after_r2scan": {"lattice_angstrom": [[9.228, 5.328, 0.0], [-9.228, 5.328, 0.0], [0.0, 0.0, 44.673]], "sites_fractional": [["Si", 0.9945, 0.4987, 0.6127], ["Si", 0.1662, 0.8355, 0.6128], ["Si", 0.0011, 0.9996, 0.612], ["Si", 0.1639, 0.3364, 0.615], ["Si", 0.3322, 0.6681, 0.6148], ["Si", 0.3332, 0.1679, 0.6134], ["Si", 0.5079, 0.5062, 0.616], ["Si", 0.6662, 0.8343, 0.6134], ["Si", 0.4991, 0.0016, 0.6142], ["Si", 0.6675, 0.3326, 0.6134], ["Si", 0.8336, 0.6713, 0.6124], ["Si", 0.8357, 0.1656, 0.6123], ["C", 0.1655, 0.6668, 0.6003], ["C", 0.3337, 0.0018, 0.599], ["C", 0.1673, 0.1699, 0.6003], ["C", 0.3358, 0.5015, 0.602], ["C", 0.4987, 0.8343, 0.6003], ["C", 0.5008, 0.3353, 0.6007], ["C", 0.6663, 0.6696, 0.5988], ["C", 0.834, 0.9996, 0.5988], ["C", 0.6682, 0.1661, 0.5998], ["C", 0.8308, 0.5013, 0.599], ["C", 0.0017, 0.8351, 0.5985], ["C", 0.9992, 0.3339, 0.5986], ["Si", 0.1666, 0.6667, 0.5575], ["Si", 0.3335, 0.0003, 0.5571], ["Si", 0.1669, 0.1676, 0.5574], ["Si", 0.3342, 0.5003, 0.5582], ["Si", 0.4995, 0.8332, 0.5576], ["Si", 0.5001, 0.3341, 0.5577], ["Si", 0.6659, 0.6669, 0.5571], ["Si", 0.8333, 0.9996, 0.5567], ["Si", 0.667, 0.1664, 0.5572], ["Si", 0.8324, 0.4999, 0.557], ["Si", 0.0003, 0.8335, 0.5567], ["Si", 0.9998, 0.3332, 0.5569], ["C", 0.1667, 0.5, 0.5431], ["C", 0.3333, 0.8333, 0.5431], ["C", 0.1667, 1.0, 0.5431], ["C", 0.3333, 0.3333, 0.5431], ["C", 0.5, 0.6667, 0.5431], ["C", 0.5, 0.1667, 0.5431], ["C", 0.6667, 0.5, 0.5431], ["C", 0.8333, 0.8333, 0.5431], ["C", 0.6667, 1.0, 0.5431], ["C", 0.8333, 0.3333, 0.5431], ["C", 0.0, 0.6667, 0.5431], ["C", 0.0, 0.1667, 0.5431], ["Si", 0.1667, 0.5, 0.5007], ["Si", 0.3333, 0.8333, 0.5007], ["Si", 0.1667, 1.0, 0.5007], ["Si", 0.3333, 0.3333, 0.5007], ["Si", 0.5, 0.6667, 0.5007], ["Si", 0.5, 0.1667, 0.5007], ["Si", 0.6667, 0.5, 0.5007], ["Si", 0.8333, 0.8333, 0.5007], ["Si", 0.6667, 1.0, 0.5007], ["Si", 0.8333, 0.3333, 0.5007], ["Si", 0.0, 0.6667, 0.5007], ["Si", 0.0, 0.1667, 0.5007], ["C", 0.1667, 0.6667, 0.4866], ["C", 0.3333, 0.0, 0.4866], ["C", 0.1667, 0.1667, 0.4866], ["C", 0.3333, 0.5, 0.4866], ["C", 0.5, 0.8333, 0.4866], ["C", 0.5, 0.3333, 0.4866], ["C", 0.6667, 0.6667, 0.4866], ["C", 0.8333, 0.0, 0.4866], ["C", 0.6667, 0.1667, 0.4866], ["C", 0.8333, 0.5, 0.4866], ["C", 0.0, 0.8333, 0.4866], ["C", 0.0, 0.3333, 0.4866], ["Si", 0.1667, 0.6667, 0.4443], ["Si", 0.3333, 0.0, 0.4443], ["Si", 0.1667, 0.1667, 0.4443], ["Si", 0.3333, 0.5, 0.4443], ["Si", 0.5, 0.8333, 0.4443], ["Si", 0.5, 0.3333, 0.4443], ["Si", 0.6667, 0.6667, 0.4443], ["Si", 0.8333, 0.0, 0.4443], ["Si", 0.6667, 0.1667, 0.4443], ["Si", 0.8333, 0.5, 0.4443], ["Si", 0.0, 0.8333, 0.4443], ["Si", 0.0, 0.3333, 0.4443], ["C", 1.0, 0.5, 0.4304], ["C", 0.1667, 0.8333, 0.4304], ["C", 0.0, 0.0, 0.4304], ["C", 0.1667, 0.3333, 0.4304], ["C", 0.3333, 0.6667, 0.4304], ["C", 0.3333, 0.1667, 0.4304], ["C", 0.5, 0.5, 0.4304], ["C", 0.6667, 0.8333, 0.4304], ["C", 0.5, 1.0, 0.4304], ["C", 0.6667, 0.3333, 0.4304], ["C", 0.8333, 0.6667, 0.4304], ["C", 0.8333, 0.1667, 0.4304], ["Si", 1.0, 0.5, 0.388], ["Si", 0.1667, 0.8333, 0.388], ["Si", 0.0, 0.0, 0.388], ["Si", 0.1667, 0.3333, 0.388], ["Si", 0.3333, 0.6667, 0.388], ["Si", 0.3333, 0.1667, 0.388], ["Si", 0.5, 0.5, 0.388], ["Si", 0.6667, 0.8333, 0.388], ["Si", 0.5, 1.0, 0.388], ["Si", 0.6667, 0.3333, 0.388], ["Si", 0.8333, 0.6667, 0.388], ["Si", 0.8333, 0.1667, 0.388], ["C", 0.1667, 0.6667, 0.3739], ["C", 0.3333, 0.0, 0.3739], ["C", 0.1667, 0.1667, 0.3739], ["C", 0.3333, 0.5, 0.3739], ["C", 0.5, 0.8333, 0.3739], ["C", 0.5, 0.3333, 0.3739], ["C", 0.6667, 0.6667, 0.3739], ["C", 0.8333, 0.0, 0.3739], ["C", 0.6667, 0.1667, 0.3739], ["C", 0.8333, 0.5, 0.3739], ["C", 0.0, 0.8333, 0.3739], ["C", 0.0, 0.3333, 0.3739], ["H", 0.1667, 0.6667, 0.3499], ["H", 0.3333, 0.0, 0.3499], ["H", 0.1667, 0.1667, 0.3499], ["H", 0.3333, 0.5, 0.3499], ["H", 0.5, 0.8333, 0.3499], ["H", 0.5, 0.3333, 0.3499], ["H", 0.6667, 0.6667, 0.3499], ["H", 0.8333, 0.0, 0.3499], ["H", 0.6667, 0.1667, 0.3499], ["H", 0.8333, 0.5, 0.3499], ["H", 0.0, 0.8333, 0.3499], ["H", 0.0, 0.3333, 0.3499], ["Si", 0.0044, 0.4995, 0.9983], ["Si", 0.1645, 0.8259, 0.9987], ["Si", 0.0009, 0.9984, 0.0023], ["Si", 0.166, 0.3285, 0.9981], ["Si", 0.3389, 0.6699, 0.9985], ["Si", 0.3275, 0.159, 0.9992], ["Si", 0.498, 0.4968, 0.9995], ["Si", 0.6658, 0.8334, 0.0014], ["Si", 0.4993, 0.9984, 0.0018], ["Si", 0.6646, 0.3329, 0.0002], ["Si", 0.8318, 0.6661, 0.0016], ["Si", 0.8324, 0.1715, 0.9992], ["C", 0.1688, 0.6638, 0.0133], ["C", 0.3303, 0.9947, 0.0137], ["C", 0.1656, 0.1649, 0.0146], ["C", 0.3321, 0.4985, 0.0123], ["C", 0.5017, 0.8333, 0.015], ["C", 0.4963, 0.3289, 0.0135], ["C", 0.6651, 0.666, 0.0146], ["C", 0.8335, 0.0023, 0.0133], ["C", 0.6661, 0.168, 0.0144], ["C", 0.835, 0.4997, 0.013], ["C", 0.9998, 0.8306, 0.0145], ["C", 0.001, 0.3328, 0.0129], ["Si", 0.1672, 0.6659, 0.0557], ["Si", 0.3323, 0.9987, 0.056], ["Si", 0.1667, 0.1668, 0.0564], ["Si", 0.3327, 0.4995, 0.0554], ["Si", 0.5, 0.8328, 0.0567], ["Si", 0.4988, 0.3319, 0.056], ["Si", 0.6659, 0.6664, 0.0566], ["Si", 0.8333, 0.001, 0.0563], ["Si", 0.6666, 0.1674, 0.0565], ["Si", 0.834, 0.4999, 0.056], ["Si", 0.0003, 0.8325, 0.0566], ["Si", 0.0004, 0.3334, 0.0557], ["C", 0.1667, 0.5, 0.0703], ["C", 0.3333, 0.8333, 0.0703], ["C", 0.1667, 1.0, 0.0703], ["C", 0.3333, 0.3333, 0.0703], ["C", 0.5, 0.6667, 0.0703], ["C", 0.5, 0.1667, 0.0703], ["C", 0.6667, 0.5, 0.0703], ["C", 0.8333, 0.8333, 0.0703], ["C", 0.6667, 1.0, 0.0703], ["C", 0.8333, 0.3333, 0.0703], ["C", 0.0, 0.6667, 0.0703], ["C", 0.0, 0.1667, 0.0703], ["Si", 0.1667, 0.5, 0.1127], ["Si", 0.3333, 0.8333, 0.1127], ["Si", 0.1667, 1.0, 0.1127], ["Si", 0.3333, 0.3333, 0.1127], ["Si", 0.5, 0.6667, 0.1127], ["Si", 0.5, 0.1667, 0.1127], ["Si", 0.6667, 0.5, 0.1127], ["Si", 0.8333, 0.8333, 0.1127], ["Si", 0.6667, 1.0, 0.1127], ["Si", 0.8333, 0.3333, 0.1127], ["Si", 0.0, 0.6667, 0.1127], ["Si", 0.0, 0.1667, 0.1127], ["C", 0.1667, 0.6667, 0.1268], ["C", 0.3333, 0.0, 0.1268], ["C", 0.1667, 0.1667, 0.1268], ["C", 0.3333, 0.5, 0.1268], ["C", 0.5, 0.8333, 0.1268], ["C", 0.5, 0.3333, 0.1268], ["C", 0.6667, 0.6667, 0.1268], ["C", 0.8333, 0.0, 0.1268], ["C", 0.6667, 0.1667, 0.1268], ["C", 0.8333, 0.5, 0.1268], ["C", 0.0, 0.8333, 0.1268], ["C", 0.0, 0.3333, 0.1268], ["Si", 0.1667, 0.6667, 0.1691], ["Si", 0.3333, 0.0, 0.1691], ["Si", 0.1667, 0.1667, 0.1691], ["Si", 0.3333, 0.5, 0.1691], ["Si", 0.5, 0.8333, 0.1691], ["Si", 0.5, 0.3333, 0.1691], ["Si", 0.6667, 0.6667, 0.1691], ["Si", 0.8333, 0.0, 0.1691], ["Si", 0.6667, 0.1667, 0.1691], ["Si", 0.8333, 0.5, 0.1691], ["Si", 0.0, 0.8333, 0.1691], ["Si", 0.0, 0.3333, 0.1691], ["C", 1.0, 0.5, 0.1831], ["C", 0.1667, 0.8333, 0.1831], ["C", 0.0, 0.0, 0.1831], ["C", 0.1667, 0.3333, 0.1831], ["C", 0.3333, 0.6667, 0.1831], ["C", 0.3333, 0.1667, 0.1831], ["C", 0.5, 0.5, 0.1831], ["C", 0.6667, 0.8333, 0.1831], ["C", 0.5, 1.0, 0.1831], ["C", 0.6667, 0.3333, 0.1831], ["C", 0.8333, 0.6667, 0.1831], ["C", 0.8333, 0.1667, 0.1831], ["Si", 1.0, 0.5, 0.2254], ["Si", 0.1667, 0.8333, 0.2254], ["Si", 0.0, 0.0, 0.2254], ["Si", 0.1667, 0.3333, 0.2254], ["Si", 0.3333, 0.6667, 0.2254], ["Si", 0.3333, 0.1667, 0.2254], ["Si", 0.5, 0.5, 0.2254], ["Si", 0.6667, 0.8333, 0.2254], ["Si", 0.5, 1.0, 0.2254], ["Si", 0.6667, 0.3333, 0.2254], ["Si", 0.8333, 0.6667, 0.2254], ["Si", 0.8333, 0.1667, 0.2254], ["C", 0.1667, 0.6667, 0.2396], ["C", 0.3333, 0.0, 0.2396], ["C", 0.1667, 0.1667, 0.2396], ["C", 0.3333, 0.5, 0.2396], ["C", 0.5, 0.8333, 0.2396], ["C", 0.5, 0.3333, 0.2396], ["C", 0.6667, 0.6667, 0.2396], ["C", 0.8333, 0.0, 0.2396], ["C", 0.6667, 0.1667, 0.2396], ["C", 0.8333, 0.5, 0.2396], ["C", 0.0, 0.8333, 0.2396], ["C", 0.0, 0.3333, 0.2396], ["H", 0.1667, 0.6667, 0.2635], ["H", 0.3333, 0.0, 0.2635], ["H", 0.1667, 0.1667, 0.2635], ["H", 0.3333, 0.5, 0.2635], ["H", 0.5, 0.8333, 0.2635], ["H", 0.5, 0.3333, 0.2635], ["H", 0.6667, 0.6667, 0.2635], ["H", 0.8333, 0.0, 0.2635], ["H", 0.6667, 0.1667, 0.2635], ["H", 0.8333, 0.5, 0.2635], ["H", 0.0, 0.8333, 0.2635], ["H", 0.0, 0.3333, 0.2635], ["O", 0.142, 0.3406, 0.6512], ["Al", 0.2855, 0.1746, 0.7574], ["Be", 0.4284, 0.8675, 0.7316], ["O", 0.4454, 0.1598, 0.762], ["O", 0.3886, 0.5941, 0.8558], ["Be", 0.38, 0.4264, 0.7902], ["O", 0.8902, 0.335, 0.6985], ["Al", 0.6609, 0.495, 0.9473], ["O", 0.7119, 0.0251, 0.8569], ["O", 0.2857, 0.8099, 0.8563], ["O", 0.937, 0.0828, 0.8109], ["O", 0.2997, 0.1351, 0.9636], ["O", 0.1208, 0.2356, 0.8519], ["O", 0.9432, 0.6626, 0.8604], ["O", 0.5878, 0.9739, 0.9158], ["O", 0.6032, 0.9632, 0.7367], ["Al", 0.6679, 0.6968, 0.8954], ["Al", 0.1234, 0.6839, 0.8755], ["O", 0.943, 0.5328, 0.9118], ["Al", 0.4647, 0.1337, 0.6727], ["O", 0.8188, 0.1889, 0.9624], ["Al", 0.2723, 0.8305, 0.7929], ["Al", 0.9899, 0.3397, 0.667], ["O", 0.8543, 0.158, 0.6504], ["O", 0.1304, 0.3869, 0.8004], ["O", 0.1223, 0.0964, 0.916], ["O", 0.4911, 0.009, 0.6507], ["Al", 0.9244, 0.4021, 0.7581], ["O", 0.0142, 0.8729, 0.7008], ["Al", 0.0629, 0.2044, 0.7828], ["O", 0.3783, 0.9975, 0.8124], ["O", 0.6791, 0.6688, 0.8572], ["O", 0.3302, 0.6782, 0.652], ["O", 0.8128, 0.6808, 0.8036], ["Al", 0.4548, 0.5029, 0.7301], ["Al", 0.9506, 0.6681, 0.7838], ["O", 0.8316, 0.9734, 0.706], ["O", 0.3222, 0.4662, 0.6995], ["Al", 0.2867, 0.2649, 0.87], ["O", 0.7069, 0.7871, 0.7613], ["O", 0.9004, 0.4843, 0.7924], ["O", 0.5666, 0.6755, 0.7088], ["Al", 0.6486, 0.0957, 0.8838], ["O", 0.3008, 0.6881, 0.8048], ["O", 0.2465, 0.0737, 0.8675], ["O", 0.5138, 0.9975, 0.9655], ["Al", 0.6726, 0.842, 0.728], ["O", 0.1423, 0.1459, 0.6948], ["O", 0.1261, 0.5408, 0.8527], ["Al", 0.0718, 0.3686, 0.8389], ["O", 0.1086, 0.5312, 0.7511], ["O", 0.8144, 0.6686, 0.9635], ["O", 0.5164, 0.4984, 0.9635], ["O", 0.1109, 0.8124, 0.9034], ["Al", 0.8373, 0.9898, 0.6655], ["O", 0.6569, 0.3154, 0.6502], ["Al", 0.1386, 0.2739, 0.9239], ["O", 0.7323, 0.4019, 0.8599], ["O", 0.8819, 0.287, 0.832], ["Al", 0.1068, 0.6779, 0.9332], ["O", 0.2958, 0.8162, 0.753], ["Al", 0.9112, 0.3629, 0.9296], ["Al", 0.8171, 0.531, 0.8866], ["Al", 0.7969, 0.3897, 0.8244], ["O", 0.1462, 0.804, 0.9627], ["O", 0.0118, 0.5011, 0.961], ["O", 0.6846, 0.5423, 0.9094], ["Al", 0.3506, 0.9964, 0.8526], ["Be", 0.0129, 0.076, 0.8404], ["O", 0.1191, 0.6881, 0.7008], ["Al", 0.0094, 0.0167, 0.7189], ["O", 0.9969, 0.9944, 0.6494], ["O", 0.3668, 0.6979, 0.9627], ["O", 0.6787, 0.8514, 0.6501], ["O", 0.1672, 0.8476, 0.6497], ["Al", 0.7291, 0.1253, 0.7553], ["O", 0.6106, 0.2968, 0.8147], ["Al", 0.7832, 0.0987, 0.823], ["Be", 0.1414, 0.6826, 0.7362], ["Al", 0.2327, 0.5468, 0.7786], ["O", 0.6631, 0.0846, 0.7929], ["O", 0.9734, 0.4758, 0.6486], ["O", 0.0067, 0.3014, 0.9104], ["Be", 0.2679, 0.3012, 0.7003], ["O", 0.9706, 0.9286, 0.8551], ["Be", 0.1554, 0.0623, 0.9481], ["Al", 0.2733, 0.8122, 0.6789], ["O", 0.6687, 0.3435, 0.9626], ["Al", 0.8575, 0.7474, 0.8415], ["O", 0.3279, 0.1559, 0.6508], ["O", 0.8302, 0.6801, 0.6481], ["Al", 0.5143, 0.8149, 0.9394], ["O", 0.5131, 0.5365, 0.8077], ["O", 0.5384, 0.528, 0.6527], ["O", 0.7296, 0.2946, 0.7503], ["Al", 0.6538, 0.6291, 0.7813], ["O", 0.5203, 0.1323, 0.8657], ["O", 0.2895, 0.3841, 0.9004], ["Al", 0.7556, 0.3702, 0.6848], ["O", 0.5797, 0.2514, 0.7018], ["O", 0.9225, 0.2255, 0.7605], ["O", 0.8329, 0.835, 0.9101], ["Al", 0.1595, 0.0005, 0.6733], ["Al", 0.5267, 0.1387, 0.7953], ["O", 0.5993, 0.4874, 0.7518], ["O", 0.7302, 0.2444, 0.9121], ["Al", 0.5723, 0.312, 0.7388], ["Al", 0.3358, 0.5719, 0.8944], ["O", 0.3647, 0.5163, 0.7624], ["Be", 0.2957, 0.6635, 0.8406], ["O", 0.9643, 0.6604, 0.7448], ["O", 0.0885, 0.0849, 0.7539], ["O", 0.3994, 0.7862, 0.7015], ["Al", 0.0795, 0.9514, 0.8891], ["O", 0.312, 0.9932, 0.693], ["O", 0.7762, 0.5428, 0.6941], ["O", 0.6765, 0.8396, 0.963], ["O", 0.5122, 0.6888, 0.9115], ["O", 0.1607, 0.3086, 0.9622], ["Al", 0.9531, 0.6867, 0.7058], ["Al", 0.6511, 0.1237, 0.9424], ["Be", 0.5076, 0.5419, 0.8435], ["Be", 0.6978, 0.5832, 0.6665], ["O", 0.2238, 0.6449, 0.9077], ["O", 0.9966, 0.9799, 0.9648], ["O", 0.1029, 0.8018, 0.7993], ["O", 0.2672, 0.2608, 0.7887], ["Al", 0.8364, 0.8391, 0.9481], ["Al", 0.418, 0.644, 0.6835], ["O", 0.3722, 0.2986, 0.7268], ["Be", 0.565, 0.3016, 0.8512], ["O", 0.46, 0.3692, 0.8553]]}, "definitions": "The barrier for holes is the channel's valence edge less the insulator's, and that for electrons is the insulator's conduction edge less the channel's. By our own rule, the glass's valence edge passes over one filled level for every 20 anions, which in oxides usually puts it 0.2 to 0.7 eV under the highest, and with nitrogen can put it further. Its conduction edge passes over up to as many empty levels that are spread over fewer than ten atoms.", "run_times": ["r²SCAN and HSE06 on the channel's crystal (8 atoms): 8 s on 16 vCPUs (Intel Xeon).", "melt, quench and vibrations of the glass with PET-MAD, 6 runs (132 atoms): 2,837 to 5,105 s each on 4 vCPUs (AMD EPYC).", "r²SCAN relaxation of the glass in the DFT code, 6 runs (132 atoms): 118 to 275 s each on 16 vCPUs (AMD EPYC).", "levels of the glass in the DFT code, once with HSE06 and twice with dielectric-dependent PBE0, 6 runs (132 atoms): 145 to 341 s each on 16 vCPUs (AMD EPYC, Intel Xeon).", "melt and quench of the insulator on the channel with PET-MAD, 10 runs (300 atoms): 827 to 1,998 s each on 16 vCPUs (AMD EPYC, Intel Xeon).", "r²SCAN relaxation of the stack in the DFT code, 10 runs (396 atoms): 160 to 632 s each on 16 vCPUs (Intel Xeon)."]}